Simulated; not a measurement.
{"formula": "Zn2RhO4", "space_group": "P4_122", "property": "Bader charges", "method": {"name": "r²SCAN, with Bader's analysis of the density", "program": "our DFT code", "known_error": "In our tests on over 100 crystals, our DFT code's and VASP's mean charges of an element differed by 0.01 e in the median, and by about 0.3 e at most, in perchlorates, where our DFT code's match a calculation with all the electrons."}, "notes": ["Sites are numbered by element in the order of the structure's list, and are given only where an element's atoms differ by 0.05 e or more.", "A Bader charge is not an oxidation state: in a salt it's usually smaller, and in an alloy it also counts how the atoms share the space.", "Our own script averages the atoms' charges, and gives any maximum of the density on a bond between two like atoms of a non-metal or metalloid to those atoms.", "Electrons between the atoms, as in an electride, count as an atom's unless the density has a maximum there.", "The remaining notes are on the crystal's structure and ground state.", "Without a U, r²SCAN can turn an insulating oxide or halide with moments into a metal.", "r²SCAN can give a metal moments that are too large, or that the real one lacks, and can choose the wrong order."], "caution": "The crystal's structure or ground state is in some doubt; see the notes after the results.", "structure": {"cell": {"a": 5.989, "c": 8.5}, "sites": [["Zn", "4a", 0, 0.2396, 0], ["Zn", "4c", 0.2519, 0.2519, 0.375], ["Rh", "4b", 0.5, 0.2471, 0], ["O", "8d", 0.0164, 0.2633, 0.7575], ["O", "8d", 0.2615, 0.4808, 0.9875]], "relaxed_in": "r²SCAN", "starting_structure": "a calculated one from the Alexandria database"}, "values": {"mean_charges_e": {"Zn": 1.36, "Rh": 1.61, "O": -1.08}, "charges_of_unlike_sites_e": {"O1": -1.12, "O2": -1.04}, "mean_basin_volumes_Å3": {"Zn": 9.7, "Rh": 10.7, "O": 11.5}}, "ground_state": {"method": "r²SCAN", "program": "our DFT code", "energy_above_hull_meV_per_atom": 55, "magnetic_order": "ferromagnetic", "kind_of_order_is_decided_in_this_method": false}, "notes_on_the_results": {"notes": ["The remaining notes are on the crystal's structure and ground state.", "The magnetic order is undecided, since the lowest states are too close to rank with confidence.", "The gap depends on the order: in r²SCAN and on the same k-points, another state, with opposed spins and no net moment, has a gap of 0.34 eV.", "The ground state leaves out spin–orbit coupling, which is strong on Rh, and can change or remove the moments, and with them the order and any gap."]}, "run_times": {"this_property": ["Our DFT code, r²SCAN single point with Bader charges (28 atoms, 288 k-points, spin-polarised): 89 s on 16 vCPUs (AMD EPYC)."]}}